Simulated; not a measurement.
{"formula": "NbPdGa2", "space_group": "P4/mmm", "property": "orbital make-up of the electronic states", "method": {"name": "r²SCAN, with Löwdin's projections of the states", "program": "our DFT code", "known_error": "In our tests on 61 crystals, our DFT code and VASP agreed within 0.05 eV on a centre and 1 point on a share nine times in ten, but another choice of orbitals often changes a share by 10 to 60% of itself, and typically moves a centre by 0.1 eV, or by 0.3 for an early metal's d and 0.7 for a metal's p."}, "notes": ["Our DFT code projects the states on free atoms' orbitals, made orthogonal by Löwdin's method, and our own script averages over energy, so counts and shares are approximate.", "A shell's centre is the mean energy of the middle 80% of its filled states, over all its element's atoms, and its marks are the means around their 10% and 90% points. Its count includes its share of the bonds, so a formally empty shell has one too.", "Energies are from the Fermi level, and states are counted down to −12 eV, or −17 for Nb 4d, Ga 4s and Ga 4p. A shell may have gaps between its marks, so its centre is a mean and needn't be a level. Weight in a distant band can pull a mark far out, and the centre too.", "Densities of states are of both spins, and are converged to about 5%, except beside narrow peaks and in dips. Those at the Fermi level are averaged over about 0.1 eV, so beside a steep edge they take in its tail.", "The rest of the states lies in shells that aren't named, such as most elements' outer s, or in no orbital, as between the atoms. Most metals' empty p shells aren't projected on, so their neighbours' counts and shares take in part of that weight."], "values": {"filled_shells": {"Nb 4d": {"electrons_per_atom": 4.3, "centre_eV": -2.42, "lower_mark_eV": -5.8, "upper_mark_eV": -0.5}, "Pd 4d": {"electrons_per_atom": 9.3, "centre_eV": -3.75, "lower_mark_eV": -5.9, "upper_mark_eV": -1.9}, "Ga 4s": {"electrons_per_atom": 1.0, "centre_eV": -7.58, "lower_mark_eV": -9.8, "upper_mark_eV": -3.2}, "Ga 4p": {"electrons_per_atom": 2.1, "centre_eV": -3.97, "lower_mark_eV": -8.2, "upper_mark_eV": -1.0}}, "states_at_the_fermi_level_per_eV_per_atom": 0.41, "mean_states_per_eV_per_atom_in_ranges_from_the_fermi_level": {"−1.5 to 0 eV": 0.43, "−0.3 to 0 eV": 0.41, "0 to 0.3 eV": 0.35, "0 to 1.5 eV": 0.5}, "shares_at_the_fermi_level_percent": {"Nb 4d": 54, "Ga 4p": 24, "Pd 4d": 13, "Ga 4s": 5, "the rest": 4}, "states_at_the_fermi_level_per_eV_per_atom_of_its_element": {"Nb 4d": 0.9, "Pd 4d": 0.21, "Ga 4s": 0.043, "Ga 4p": 0.2}}, "structure": {"cell": {"a": 2.927, "c": 7.181}, "sites": [["Nb", "1a", 0, 0, 0], ["Pd", "1b", 0, 0, 0.5], ["Ga", "2h", 0.5, 0.5, 0.2709]], "relaxed_in": "r²SCAN", "starting_structure": "a calculated one from the Alexandria database"}, "ground_state": {"method": "r²SCAN", "program": "our DFT code", "energy_above_hull_meV_per_atom": 90, "magnetic_order": "none"}, "notes_on_the_results": {"notes": ["Within 1.5 eV of the Fermi level the density of states, per eV and atom and averaged over about 0.1 eV, is highest (0.89) at +1.05 eV. Within 1.5 eV of the Fermi level it is lowest (0.28) at +0.40 eV."]}, "run_times": {"this_property": ["Our DFT code, r²SCAN single point with density of states (4 atoms, 720 k-points, 4,356-point k-mesh for the density of states): 17 s on 4 vCPUs (Intel Xeon)."]}}